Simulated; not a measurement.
{"formula": "BaSe3", "space_group": "Pc", "property": "refractive index and optical absorption", "method": {"name": "r²SCAN+rVV10 by independent particles, moved to HSE06's gap, without excitons, local fields, phonons or spin–orbit coupling", "program": "dft", "known_error": "In our tests on 54 crystals with direct gaps over 1.2 eV, it missed the refractive index measured below the gap by 3% on average, while Abbe numbers were about a quarter too high, and absorption near the edge was often only half the measured."}, "notes": ["Local fields, which are strong in a molecule or a molecular ion, would lower the index most along its bonds, and can halve the birefringence.", "The onsets share the error of HSE06's gap. In our tests on 150 semiconductors to which it gave 1 to 4 eV, HSE06 missed the measured gap by 0.3 eV on average, and was up to about 1 eV too narrow in ionic ones.", "Coordinates of k are in the reciprocal axes of the conventional cell."], "caution": "The crystal's structure or ground state is in some doubt; see the notes after the results.", "values": {"refractive_index_at_long_wavelengths": 2.58, "electronic_permittivity": 6.64, "refractive_index_at_589_nm": 2.92, "refractive_index_at_589_nm_by_polarisation": {"nearly perpendicular to the ab plane": 2.63, "along b": 2.66, "at 4° from a": 3.43}, "birefringence_at_long_wavelengths": 0.491, "birefringence_at_589_nm": 0.802, "abbe_number": null, "onset_of_direct_absorption_at_1_per_μm_eV": 1.55, "onset_above_band_gap_eV": 0.04, "onset_of_direct_absorption_at_10_per_μm_eV": 2.22, "direct_absorption_at_589_nm_per_μm": 7.6, "efficiency_of_an_ideal_solar_cell_0.5_μm_thick_by_direct_absorption_percent": 30.2}, "structure": {"cell": {"a": 5.429, "b": 7.577, "c": 7.882, "beta": 128.78}, "sites": [["Ba", "2a", 0, 0.2363, 0], ["Se", "2a", 0.0096, 0.2179, 0.5301], ["Se", "2a", 0.3996, 0.1053, 0.5078], ["Se", "2a", 0.6975, 0.4028, 0.2192]], "relaxed_in": "r²SCAN+rVV10", "starting_structure": "a calculated one from the Alexandria database"}, "ground_state": {"method": "r²SCAN+rVV10", "program": "dft", "energy_above_hull_meV_per_atom": 60, "magnetic_order": "none"}, "notes_on_the_results": {"notes": ["Every transition is moved up by 0.59 eV, which makes the least direct gap 1.55 eV, as in HSE06. The band gap in HSE06 is 1.51 eV, and without phonons nothing is absorbed between the two.", "The transition across r²SCAN+rVV10's least direct gap, at a point near k = (0.5, 0.13, 0), is weak: its Kane energy 2|p|²/m is 0.51 eV, as a mean over polarisations. The first transition at that point whose mean Kane energy is 1 eV or more lies 1.63 eV higher.", "Some polarisation reaches 1 per μm at 1.55 eV, and at 1.71 eV all of them do, a spread of 0.17 eV. The first polarisation lies at 7° from a and the last along b, 90° apart.", "Up to 9 eV, the mean ε₂, smoothed by 0.1 eV, has peaks of 3.6 at 2.3 eV, 5.7 at 4.0 eV, 5.4 at 5.3 eV and 8.1 at 6.9 eV.", "Light of 589 nm lies above the direct gap, so the index there is the real part of a complex one, which we haven't tested and which can change fast with the wavelength. The mean index doesn't rise from 656 nm to 486, where it is 2.87 and 2.54, so it has no Abbe number.", "Sunlight (AM1.5G) offers 28.6 mA/cm² above the band gap of 1.51 eV, of which a film 500 nm thick on a mirror, with no reflection at its front, absorbs 27.0. With only the radiative loss of a perfect absorber with that gap, a film's efficiency would be 30.2%.", "The remaining notes are on the crystal's structure and ground state.", "The crystal lies 60 meV per atom above another structure of this formula, a measured one (COD 7221478) in space group P-42_1m.", "At its size, the gap in r²SCAN+rVV10 is typically 20 to 40% too narrow, by our tests, and can be under half the real one."]}, "run_times": {"this_property": ["HSE06 single point with band energies (8 atoms, 60 k-points, bands at 6 k-points): 31 s on 16 vCPUs (AMD EPYC).", "r²SCAN+rVV10 single point with independent-particle optics (8 atoms, 126 k-points, 113 bands, k·p interpolation between the k-points): 67 s on 4 vCPUs (AMD EPYC).", "r²SCAN+rVV10 single point with independent-particle optics (8 atoms, 126 k-points, 1 k-point for the optics, 24 empty bands): 48 s on 4 vCPUs (AMD EPYC).", "Together these used 16 vCPU-minutes."]}}